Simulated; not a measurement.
{"formula": "Sr3As4", "space_group": "Fdd2", "property": "point defect", "of": {"defect": "Sr vacancy", "site": ["Sr", "8a", 0, 0, 0]}, "method": {"name": "HSE06 supercell at one k-point, with the atoms held where r²SCAN+rVV10 left them after a search in PBEsol, and corrected for its size", "program": "VASP 6.6.1, with our DFT code for the band gap and the permittivities, and pydefect 0.10.1 for the correction", "known_error": "This sort of defect wasn't checked systematically, but donors' levels deeper than 0.1 eV were 0.3 eV from measured ones on average, and anion vacancies' 0.5 eV."}, "notes": ["Charges from +2 to −2 were calculated, in a supercell of 56 atoms whose images lie 12.0 Å apart. There, at one mean-value k-point, away from Γ, VASP relaxed 14 defect structures with PBEsol, and then, with r²SCAN+rVV10, the best at each charge that the defect held. A relaxation stops, often at its first step in the second functional, once it is predicted to gain under 4 meV more in the first or 8 meV in the second, and that gain is counted. One that runs out of steps may have up to 50 meV left. The size correction (after Kumagai and Oba) uses a static permittivity of 13.5 to 18.7 by axis. Of two sites it is on the one that is lowest at a charge of 0, by 0.09 eV in PBEsol. Its other charges were started only there, and on another site its levels may differ."], "caution": "Some of these results are doubtful; see the notes after them.", "values": {"host_band_gap_eV": 1.14, "stable_charges": null, "transition_levels": [{"charges": "0/-2", "above_valence_band_eV": null, "below_conduction_band_eV": null}]}, "structure": {"cell": {"a": 14.845, "b": 17.854, "c": 5.975}, "sites": [["Sr", "8a", 0, 0, 0], ["Sr", "16b", 0.002, 0.1672, 0.4745], ["As", "16b", 0.0859, 0.3299, 0.4811], ["As", "16b", 0.0859, 0.4978, 0.001]], "relaxed_in": "r²SCAN+rVV10", "starting_structure": "a measured one from the Crystallography Open Database"}, "ground_state": {"method": "r²SCAN+rVV10", "program": "our DFT code", "energy_above_hull_meV_per_atom": 0, "magnetic_order": "none"}, "notes_on_the_results": {"notes": ["VASP then ran HSE06 on four of the defect's structures and on the perfect cell, with the atoms held. Those are the states that were stable in r²SCAN or might become so, and the hybrid hasn't tested any other charge. The valence-band top is the perfect cell's highest level, moved by r²SCAN's step from its k-point to the true top, and the gap of 1.1 eV is HSE06's by our DFT code.", "As the Fermi level rises through the gap, the defect's charge seems to go from 0 to −2. (0/−2) isn't settled: at a charge of −1, its hole might trap itself in so polar a crystal, and no distortion that would trap it was calculated. The charge of 0 may not be stable at all, since the state at a charge of −1 may lie lower. No positive state was found to be stable in the gap.", "Counting from the valence-band top, the study from r²SCAN+rVV10's energies, in the same gap, has (0/−2) unsettled at 0.27 eV. Not all of that study's levels are settled.", "At a charge of 0, its 8 nearest As (at first 3.14 to 3.30 Å away) move by under 0.05 Å on average. At a charge of −2, its 8 nearest As (at first 3.14 to 3.30 Å away) move by under 0.05 Å on average.", "In HSE06 some of the charge is in a band at a charge of +2 and +1, so those are left out.", "At a charge of 0 a carrier has a wide orbital, which in so small a cell gains up to 0.08 eV too much by exchange with itself, so it may be bound that much less.", "These further numbers aren't settled. By HSE06's own states, at +2, +1, 0 and −2, (0/−2) lies 0.37 eV above the valence-band top. The energy of so spread a hole depends on the cell. At its one k-point, the perfect crystal's highest filled level lies 0.09 eV below the valence-band top, and the hole gains up to 0.08 eV by exchange with itself.", "The study in r²SCAN has these doubts, which the hybrid hasn't tested. Two or more of the vacancy's holes can bond the anions around it in many ways, and the search began from few of those. In our tests on cations' vacancies a wider one lowered some states by over 1 eV, and changed the stable charges of 25 of 38, mostly by adding a positive one low in the gap. So at the charges that hold that many holes the energy may be too high, and a stable charge or a level may be missing or wrong. A separate search, for the crystal's doping limits, found this defect lower, with a formation energy at the valence-band top of 2.70 eV at a charge of −1, though perhaps on another site. So a stable charge or a level may be missing or wrong here.", "The remaining notes are on the crystal's structure and ground state.", "At its size, the gap in r²SCAN+rVV10 is typically 20 to 40% too narrow, by our tests, and can be under half the real one."]}, "run_times": {"this_property": ["Our DFT code, r²SCAN single point, 2 runs (14 atoms): 14 s (24 k-points) and 41 s (160 k-points) on 4 vCPUs (AMD EPYC).", "Our DFT code, r²SCAN single point with band energies (14 atoms, 81 k-points, bands at 89 k-points): 86 s on 16 vCPUs (Intel Xeon).", "Our DFT code, r²SCAN single point with band energies, 2 runs (14 atoms): 36 s (75 k-points, bands at 4 k-points) and 38 s (81 k-points, bands at 18 k-points) on 4 vCPUs (AMD EPYC).", "Our DFT code, HSE06 single point with band energies (14 atoms, 45 k-points, bands at 3 k-points): 6.7 min on 16 vCPUs (Intel Xeon).", "Our DFT code, r²SCAN DFPT Γ-point phonons, permittivity and Born charges with their ground state (14 atoms, 81 k-points, further k-points of its own for the field's response): 3.0 min on 16 vCPUs (AMD EPYC).", "pydefect, finite-size charge corrections, 18 runs: 2 to 3 s each on 4 vCPUs, summing to 38 s.", "Its runs, timed or not, include those on the perfect crystal, and the semilocal search for the defect's structures."]}}